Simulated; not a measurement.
{"formula": "W3Mo8", "space_group": "C2/m", "property": "relaxed structure and formation energy", "method": {"name": "r²SCAN", "program": "dft", "known_error": "On alloys and other crystals with few anions or none in our tests, it missed measured formation enthalpies by 0.05 eV per atom and volumes by 1.5% on average. Its competing phases and elements may have used any of our builds. Put on one zero, their energies agreed within 0.13 meV per atom in nine of ten, but about one magnetic run in fifty ended in another state."}, "notes": ["A learned potential took the relaxation's first steps, and DFT finished it. No distortion of lower symmetry was looked for, except any that an order of spins or orbitals brings, so the crystal may be unstable against one.", "The values with spin–orbit coupling rest on a further run, with no atom moved. All the others leave it out.", "The hull is built from a list of measured and predicted phases of these elements, in the same method. Most of those were relaxed by a learned potential and then loosely by DFT, which in a few left the potential's cell as it was.", "In our tests the cohesive energies of 22 transition metals missed by 0.4 eV per atom on average, and a compound carries its elements' errors in proportion.", "The states at the Fermi level are averaged over about 0.1 eV.", "A label such as W1 counts that element's sites, in the structure's order.", "The formation energy is relative to bcc W and bcc Mo.", "Our list of phases has no other structure of this formula, so none was compared."], "values": {"formation_energy_eV_per_atom": -0.001, "energy_above_hull_meV_per_atom": 3, "cohesive_energy_eV_per_atom": 6.27, "band_gap_eV": 0.0, "states_at_fermi_level_per_eV_per_atom": 0.5, "unenhanced_sommerfeld_coefficient_mJ_per_K2_per_mol_of_atoms": 1.19, "density_g_per_cm3": 12.68, "volume_Å3_per_atom": 15.71, "magnetic_order": "none", "formation_energy_with_spin_orbit_eV_per_atom": 0.004, "band_gap_with_spin_orbit_eV": 0.0, "states_at_fermi_level_with_spin_orbit_per_eV_per_atom": 0.5, "dimensions_of_bonding": 3, "is_polar": false, "nearest_neighbours_Å": {"Mo–Mo": 2.73, "W–Mo": 2.73}, "neighbours": {"W1": "12 Mo (8 at 2.73, 2 at 3.15 and 2 at 3.16 Å) and 2 W at 3.16 Å", "W2": "11 Mo (8 at 2.73, 1 at 3.15 and 2 at 3.16 Å) and 3 W (1 at 3.15 and 2 at 3.16 Å)", "Mo1": "10 Mo (6 at 2.73 and 4 at 3.16 Å) and 4 W (2 at 2.73, 1 at 3.15 and 1 at 3.16 Å)", "Mo2": "10 Mo (6 at 2.73, 1 at 3.15 and 3 at 3.16 Å) and 4 W (2 at 2.73 and 2 at 3.16 Å)", "Mo3": "9 Mo (4 at 2.73 to 2.74 and 5 at 3.15 to 3.16 Å) and 5 W (4 at 2.73 and 1 at 3.15 Å)", "Mo4": "10 Mo (4 at 2.73, 2 at 3.15 and 4 at 3.16 Å) and 4 W at 2.73 Å"}, "lowest_mixture_of_other_formulas": [{"formula": "WMo", "space_group": "Pm-3m", "share_of_atoms": 0.545, "formation_energy_eV_per_atom": -0.008, "structure_is_from": "OQMD"}, {"formula": "Mo", "share_of_atoms": 0.455}], "energy_above_that_mixture_meV_per_atom": 3}, "structure": {"cell": {"a": 9.978, "b": 3.156, "c": 11.377, "beta": 105.27}, "sites": [["W", "2a", 0, 0, 0], ["W", "4i", 0.0911, 0, 0.6363], ["Mo", "4i", 0.1818, 0, 0.2727], ["Mo", "4i", 0.2728, 0, 0.9092], ["Mo", "4i", 0.3638, 0, 0.5457], ["Mo", "4i", 0.4546, 0, 0.1818]], "relaxed_in": "r²SCAN", "before_relaxation": {"source": "a calculated one from the Alexandria database", "space_group": "C2/m", "cell": {"a": 10.019, "b": 3.176, "c": 11.425, "beta": 105.39}, "sites": [["W", "2a", 0, 0, 0], ["W", "4i", 0.0911, 0, 0.6365], ["Mo", "4i", 0.182, 0, 0.2728], ["Mo", "4i", 0.273, 0, 0.9094], ["Mo", "4i", 0.3639, 0, 0.5458], ["Mo", "4i", 0.4547, 0, 0.1819]]}}, "notes_on_the_results": {"notes": ["The relaxed crystal is itself among the listed phases, one from Alexandria.", "No lower state came from starting with parallel spins."]}, "run_times": {"relaxation_and_ground_state": ["The learned potential PET-MAD, first guess at the structure, which DFT may not use (11 atoms): 9 s on 4 vCPUs (Intel Xeon).", "r²SCAN single point, 2 runs (11 atoms): 13 s (60 k-points, spin-polarised) and 13 s (225 k-points, light settings) on 4 vCPUs (AMD EPYC).", "r²SCAN single point, 3 runs (11 atoms): from 6 s (225 k-points, spin-polarised, light settings) to 12 s (540 k-points) on 16 vCPUs (AMD EPYC), summing to 27 s.", "r²SCAN relaxation, 2 runs (11 atoms, 5 steps): 15 s (240 k-points) and 18 s (540 k-points) on 16 vCPUs (AMD EPYC).", "r²SCAN single point with band energies (11 atoms, 324 k-points, bands at 360 k-points): 16 s on 16 vCPUs (AMD EPYC).", "r²SCAN single point with density of states (11 atoms, 135 k-points, 1,080-point k-mesh for the density of states): 15 s on 16 vCPUs (AMD EPYC).", "r²SCAN+SOC single point with density of states (11 atoms, 135 k-points, 1,080-point k-mesh for the density of states): 52 s on 16 vCPUs (AMD EPYC).", "Together these used 40 vCPU-minutes."]}}